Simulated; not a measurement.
{"formula": "CuGaTeS", "space_group": "Cc", "property": "point defect", "of": {"defect": "F on S's site"}, "method": {"name": "HSE06 supercell at one k-point, with the atoms held where r²SCAN left them after a search in PBEsol, and corrected for its size", "program": "VASP 6.6.1, with our DFT code for the band gap and the permittivities, and pydefect 0.10.1 for the correction"}, "notes": ["Charges from +1 to −1 were calculated, in a supercell of 48 atoms whose images lie 10.6 Å apart. There, at one mean-value k-point, away from Γ, VASP relaxed eleven defect structures with PBEsol, and then, with r²SCAN, the best at each charge that the defect held. A relaxation stops, often at its first step in the second functional, once it is predicted to gain under 4 meV more in the first or 8 meV in the second, and that gain is counted. One that runs out of steps may have up to 50 meV left. The size correction (after Kumagai and Oba) uses a static permittivity of 11.8 to 12.9 by axis.", "Only the nearest neighbours are listed, so longer bonds may be left out.", "The remaining notes are on the crystal's structure and ground state.", "r²SCAN puts Cu's and Ag's filled d levels too high, so such a compound's gap is typically 0.6 to 1.1 eV too narrow, and can close."], "caution": "Some of these results are doubtful; see the notes after them.", "structure": {"cell": {"a": 8.021, "b": 8.025, "c": 6.854, "beta": 124.91}, "sites": [["Cu", "4a", 0, 0.1517, 0], ["Ga", "4a", 0.0433, 0.3916, 0.4996], ["Te", "4a", 0.1456, 0.1189, 0.7502], ["S", "4a", 0.1524, 0.3752, 0.2495]], "relaxed_in": "r²SCAN", "starting_structure": "a calculated one from the Open Quantum Materials Database"}, "values": {"host_band_gap_eV": 1.62, "stable_charges": [1, -1], "transition_levels": [{"charges": "+1/-1", "above_valence_band_eV": 0.86, "below_conduction_band_eV": 0.76}]}, "ground_state": {"method": "r²SCAN", "program": "our DFT code", "energy_above_hull_meV_per_atom": 40, "magnetic_order": "none"}, "notes_on_the_results": {"notes": ["VASP then ran HSE06 on three of the defect's structures and on the perfect cell, with the atoms held. Those are the states that were stable in r²SCAN or might become so, and the hybrid hasn't tested any other charge. The valence-band top is the perfect cell's highest level, moved by r²SCAN's step from its k-point to the true top, and the gap of 1.6 eV is HSE06's by our DFT code. These values leave out spin–orbit coupling, which narrows the ground state's gap by 0.03 eV.", "As the Fermi level rises through the gap, the defect's charge goes from +1 to −1. (+1/−1) lies 0.86 eV above the valence-band top and 0.76 eV below the conduction-band bottom. It takes more than one electron at once (negative U), and there the charge 0 lies 0.28 eV higher.", "Counting from the valence-band top, the study from r²SCAN's energies, in the same gap, has (+1/−1) at 0.84 eV.", "At a charge of +1, it has 2 Ga at 1.98 to 2.02 Å, where S had 2 Cu at 2.29 Å and 2 Ga at 2.34 Å (of which 2 Cu are now 3.52 to 3.57 Å away), and lies 0.8 Å off the site, and 2 Cu atoms have moved 0.7 to 0.8 Å away from the defect's site. At a charge of −1, it has 1 Ga at 1.86 Å and 1 Cu at 2.41 Å, where S had 2 Cu at 2.29 Å and 2 Ga at 2.34 Å (of which 1 Cu is now 3.30 Å away and 1 Ga is now 2.55 Å away), and lies 1.1 Å off the site, and one Ga atom has moved 1.0 Å towards the defect's site.", "Not every starting structure settled in the search for a distortion that traps an electron at a charge of +1, so a lower state at a charge of 0 may have been missed."], "on_the_method": {"known_error": "Twenty donors' levels were 0.13 eV from measured ones on average, but the eight deeper than 0.1 eV were 0.3 off and the worst 1.2."}}, "run_times": {"this_property": ["Our DFT code, r²SCAN single point (8 atoms, 60 k-points): 13 s on 4 vCPUs (AMD EPYC).", "Our DFT code, HSE06 single point with band energies (8 atoms, 80 k-points, bands at 4 k-points): 2.7 min on 16 vCPUs (AMD EPYC).", "Our DFT code, r²SCAN single point with band energies (8 atoms, 5×5×5 k-mesh, bands at 4 k-points): 18 s on 4 vCPUs (AMD EPYC).", "Our DFT code, r²SCAN DFPT Γ-point phonons, permittivity and Born charges with their ground state (8 atoms, 128 k-points, further k-points of its own for the field's response): 3.0 min on 16 vCPUs (AMD EPYC).", "pydefect, finite-size charge corrections, 16 runs: 2 to 4 s each on 4 vCPUs (AMD EPYC), summing to 39 s.", "Its runs, timed or not, include those on the perfect crystal, and the semilocal search for the defect's structures."]}}